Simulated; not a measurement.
{"material": "amorphous Si₅₇B₄₃ oxynitride with 16% N", "family": "silicate glasses and oxynitrides", "design": {"base": "B", "second": "Si", "second_percent": 57, "third": null, "third_percent": 0, "fourth": null, "fourth_percent": 0, "nitrogen": 16}, "nominal_atomic_percent": {"B": 16.21, "N": 9.97, "O": 52.34, "Si": 21.49}, "method": "The learned potential PET-MAD-S 1.6 cooled 6 melts of about 100 atoms (starting temperature 4100 to 4400 K) at 110 to 120 K/ps, with its pressure corrected to DFT's, to 45% of their starting temperature, and then to 300 K in a few ps. r²SCAN+rVV10 then relaxed each glass's atoms and volume at 0 K. Springs kept the hot anions from pairing. So fast a quench leaves more disorder than a real glass has, and the composition may really crystallise or unmix. VASP then calculated the cells in r²SCAN+rVV10 at one k-point, without spin. A cell counts as relaxed if no force is over 0.15 eV/Å. A learned potential proposes how the ions follow a strain or a field, and directions in which it slides are pinned. That can leave one cell's modulus a fifth too high. The moduli are Voigt's averages, an upper bound. Neighbours are counted within 1.32 times the cation's usual distance to its three nearest anions, and their means are over the cations. The mean bond length averages each kind of bond's median. The formation energy is from the elements' crystals and molecules, whose runs had their own cutoff and k-meshes, with no correction. The electrons' responses are plain r²SCAN's. The spectrum is of independent electrons on a finer mesh, with the empty bands raised by HSE06's shift. Tauc's line is fitted where α is 30,000 to 200,000 per cm, and no gap is given where it ends well below the cells' lowest transitions. The index is at 633 nm, from ε∞ in a finite field, with that spectrum's dispersion.", "check_against_measurements": {"summary": "Against measurements on dense films and bulk glasses of oxides and oxynitrides, this method's mean error, and its root-mean-square error in a change, were: density 1% low and 5% (45 cases); Young's modulus 18% low and 21% (29 cases); index 1% high and 3% (34 cases); dielectric constant κ 3% low and 37% (76 cases); Tauc gap 13% low and 23% (31 cases, and 1 with no value). Over amorphous materials of all sorts, they were 1% high and 2% for 50 bond lengths, and 1% high and 13% for 53 coordination numbers. No formation energy or thermal conductivity was compared.", "properties": {"density": {"bar": "met", "least_change_taken_as_resolved": "12%"}, "Young's modulus": {"bar": "missed, with an error in a change of 21% (23% among films), against a bar of 11% and 64% for predicting no change", "least_change_taken_as_resolved": "26%"}, "refractive index": {"bar": "missed, with an error in a change of 4.1% among films, against a bar of 3.5% and 19% for predicting no change", "least_change_taken_as_resolved": "7%"}, "dielectric constant κ": {"bar": "missed, with an error in a change of 37% (45% among films), against a bar of 15% and 90% for predicting no change", "least_change_taken_as_resolved": "57%"}, "Tauc gap": {"bar": "missed, with an error in a change of 23%, against a bar of 9% and 39% for predicting no change", "least_change_taken_as_resolved": "26%"}, "mean bond length": {"bar": "missed, with an error in a change of 2.7% among films, against a bar of 2% and 22% for predicting no change", "least_change_taken_as_resolved": "4%"}, "mean coordination number": {"bar": "missed, with an error in a change of 13% (15% among films), against a bar of 10% and 69% for predicting no change", "least_change_taken_as_resolved": "17%"}}}, "caution": "Some of these results are doubtful; see the notes after them.", "density_g_per_cm3": {"mean": 2.206, "standard_error": 0.029, "cells": 6}, "youngs_modulus_gpa": {"mean": 66.818, "standard_error": 2.709, "cells": 6}, "refractive_index": {"mean": 1.544, "standard_error": 0.005, "cells": 4}, "static_dielectric_constant": {"mean": 4.142, "standard_error": 0.082, "cells": 4}, "tauc_gap_ev": {"mean": 6.074, "standard_error": 0.103, "cells": 4}, "mean_coordination": {"mean": 3.547, "standard_error": 0.016, "cells": 6}, "mean_bond_length_angstrom": {"mean": 1.554, "standard_error": 0.001, "cells": 6}, "formation_energy_ev_per_atom": {"mean": -2.438, "standard_error": 0.01, "cells": 6}, "reuss_lower_bound_on_youngs_modulus_gpa": 55.502, "neighbours": {"B": {"N": {"number": 0.885, "median_distance_angstrom": 1.456}, "O": {"number": 2.042, "median_distance_angstrom": 1.37}}, "N": {"B": {"number": 1.417, "median_distance_angstrom": 1.456}, "Si": {"number": 1.467, "median_distance_angstrom": 1.724}}, "O": {"B": {"number": 0.628, "median_distance_angstrom": 1.37}, "Si": {"number": 1.375, "median_distance_angstrom": 1.623}}, "Si": {"N": {"number": 0.682, "median_distance_angstrom": 1.724}, "O": {"number": 3.326, "median_distance_angstrom": 1.623}}}, "spectrum": {"note": "Near and below the gap it includes the defect states that so fast a quench leaves.", "photon_energy_ev": [5.1, 5.6, 6.1, 6.6, 7.1, 7.6, 8.1, 8.6, 9.1], "epsilon_2": [0.003, 0.004, 0.015, 0.042, 0.215, 0.351, 0.639, 0.896, 1.237]}, "notes_on_the_results": {"known_limit": "Over the 6 cells of amorphous Si₅₇B₄₃ oxynitride with 16% N, 7 of the 96 B atoms have only two neighbours. The learned potential's fast quench often leaves such atoms, so boron's coordination here, and the properties that depend on it, needn't be a real glass's.", "remarks": ["HSE06's highest filled and lowest empty levels at Γ, which may be a defect's, lie 4.69, 5.05, 6.11, 5.94 eV apart in the cells. It puts the six levels on each side of the gap 0.98 eV further apart, on average, than r²SCAN does.", "Tauc's line is fitted to the cells' mean r²SCAN spectrum of independent electrons, raised by that much, where α is 30,000 to 200,000 cm⁻¹. α first reaches 10,000 cm⁻¹ at 6.70 eV and 100,000 cm⁻¹ at 7.90 eV.", "The cells' own indices are 1.547, 1.544, 1.530, 1.556, and those cells' mean density is 2.216 g/cm³."]}, "run_times": ["melt and quench on the learned potential PET-MAD-S 1.6 (with VASP's single points, to correct its pressure), 6 runs (98 to 101 atoms): 5,871 to 7,536 s each on 4 vCPUs (AMD EPYC).", "r²SCAN+rVV10 relaxation in VASP, 6 runs (98 to 101 atoms): 303 to 777 s each on 16 vCPUs (AMD EPYC).", "r²SCAN response to a field in VASP, 4 runs (98 to 101 atoms): 1,172 to 1,448 s each on 16 vCPUs (AMD EPYC).", "r²SCAN response to a field in VASP (again, by damped steps, as the Born charges had missed their sum rule), 2 runs (98 to 101 atoms): 1,072 to 2,133 s each on 16 vCPUs (AMD EPYC, Intel Xeon).", "r²SCAN+rVV10 force constants in VASP, 4 runs (98 to 101 atoms): 338 to 686 s each on 16 vCPUs (AMD EPYC, Intel Xeon).", "r²SCAN+rVV10 elastic constants in VASP, 6 runs (98 to 101 atoms): 614 to 1,091 s each on 16 vCPUs (AMD EPYC, Intel Xeon).", "HSE06 levels in VASP, 4 runs (98 to 101 atoms): 82 to 120 s each on 16 vCPUs (AMD EPYC, Intel Xeon).", "r²SCAN optical spectrum in VASP, 4 runs (98 to 101 atoms): 411 to 725 s each on 16 vCPUs (AMD EPYC)."]}